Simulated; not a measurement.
{"formula": "Sr14Al8Ge3", "space_group": "R-3", "property": "surface energy and band edges", "of": {"face": "(1 0 -1 1)", "terminations": ["Sr2Al (out of Sr3Al2), with Al at 0.26 Å beneath it as cut", "SrAl (out of Sr3Al2), with Al at 0.26 Å beneath it as cut"]}, "method": {"name": "r²SCAN on a slab, with HSE06 for the band edges that are marked so", "program": "dft", "known_error": "In our tests on ten faces, ionisation energies were on average 0.4 eV off in HSE06 and 0.8 in r²SCAN, and up to 1.1 and 1.7 too low (MgO), and seven faces' affinities 0.3 and 0.4 eV off on average, and up to 0.9 and 1.2; the surface energy is untested."}, "notes": ["The band edges given are the crystal's own.", "The surface stress is rough: in our test on one face of a metal, it went from 0.8 to 1.9 N/m with the mesh and the thickness.", "The cut isn't flat, but goes round some atoms.", "The slab's two sides differ, so its energy and stress are their means, and any pair of numbers is in the order of the terminations.", "The slab is bare and stoichiometric. A learned potential (PET-OMat) chose its cut and starting positions, from which r²SCAN relaxed it, with its middle held. A reconstruction may have been missed."], "caution": "Some of these results are doubtful; see the notes after them.", "structure": {"cell": {"a": 11.991, "c": 39.967}, "sites": [["Sr", "3a", 0, 0, 0], ["Sr", "3b", 0, 0, 0.5], ["Sr", "6c", 0, 0, 0.0903], ["Sr", "18f", 0.0027, 0.4938, 0.3032], ["Sr", "18f", 0.0117, 0.3705, 0.7856], ["Sr", "18f", 0.0211, 0.7309, 0.7841], ["Sr", "18f", 0.0902, 0.8748, 0.2896], ["Al", "6c", 0, 0, 0.2231], ["Al", "6c", 0, 0, 0.3598], ["Al", "18f", 0.0137, 0.8781, 0.1677], ["Al", "18f", 0.0582, 0.91, 0.4156], ["Ge", "18f", 0.0552, 0.535, 0.6161]], "relaxed_in": "r²SCAN", "starting_structure": "a measured one from the Crystallography Open Database", "slab": {"atoms": 150, "thickness_A": 30.2, "surface_cell": {"a": 11.99, "b": 15.01, "gamma": 113.5}}}, "values": {"mean_surface_energy_J_per_m2": 0.74, "ionisation_energy_eV": [3.02, 2.89], "electron_affinity_eV": [2.85, 2.72], "ionisation_energy_hse06_eV": [3.14, 2.94], "electron_affinity_hse06_eV": [2.86, 2.66], "work_function_eV": [2.79, 2.66], "mean_tensile_surface_stress_averaged_over_directions_N_per_m": -0.1, "outer_atoms_move_out_from_slab_middle_A": [{"Al": -0.27, "Sr": {"least": -0.25, "greatest": -0.12}}, {"Sr": -0.14, "Al": -0.37}]}, "ground_state": {"method": "r²SCAN", "program": "dft", "energy_above_hull_meV_per_atom": 0, "magnetic_order": "none"}, "notes_on_the_results": {"notes": ["The slab has next to no gap, because its faces have states of their own or charge passes between them. Moments or a larger reconstruction could open a gap and lower the energy.", "HSE06 was run on a mesh that is coarse for a slab with no gap, so its band edges are less sure.", "The cut breaks 13.9 Sr–Al (3.32 to 3.71 Å), 1.8 Sr–Sr (4.37 Å) and 1.2 Sr–Ge (3.25 Å) bonds per nm², besides 8.5 Sr–Sr (3.65 to 4.26 Å), 1.2 Sr–Al (3.83 Å) and 1.2 Sr–Ge (3.77 Å) contacts, for the two new faces together.", "Another cut of this face gives 0.73 J/m², as the mean of its two sides.", "The remaining notes are on the crystal's structure and ground state.", "In r²SCAN, a gap as narrow as this crystal's is often half the real one, or less."]}, "run_times": {"this_property": ["The learned potential PET-OMat, first guess at the structure, which DFT may not use (50 atoms): 14 s on 4 vCPUs (AMD EPYC).", "The learned potential PET-OMat, screening and relaxations of candidate slabs, 4 runs: from 95 s (at most 128 atoms, 1 face) to 7.5 min (at most 128 atoms, 9 faces) on 16 vCPUs, summing to 15 min.", "r²SCAN single point, 24 runs: from 17 s (50 atoms, 3×3×3 k-mesh) to 6.3 min (100 atoms, 20 k-points, cell with vacuum) on 16 vCPUs (AMD EPYC), summing to 59 min.", "r²SCAN single point, 8 runs (150 atoms, 20 k-points, cell with vacuum): 3.9 to 9.0 min each on 32 vCPUs, summing to 48 min.", "r²SCAN relaxation in a fixed cell, 10 runs (cell with vacuum): from 2.8 min (100 atoms, 4 k-points, 6 steps) to 6.6 min (200 atoms, 4 k-points, 6 steps) on 16 vCPUs (AMD EPYC), summing to 49 min.", "r²SCAN relaxation in a fixed cell, 4 runs (150 atoms, 12 k-points, cell with vacuum): from 4.1 min (4 steps) to 9.2 min (6 steps) on 32 vCPUs (AMD EPYC), summing to 26 min.", "r²SCAN single point with band energies, 2 runs: 12 s (50 atoms, 16 k-points, bands at 1 k-point) and 11 min (200 atoms, 6 k-points, bands at 10 k-points, cell with vacuum) on 16 vCPUs (AMD EPYC).", "r²SCAN single point with band energies, 4 runs (150 atoms, 20 k-points, bands at 14 k-points, cell with vacuum): 9.9 to 11 min each on 32 vCPUs (AMD EPYC), summing to 41 min.", "HSE06 single point with band energies, 2 runs (50 atoms, 4 k-points, bands at 2 k-points): 59 to 62 s each on 32 vCPUs (AMD EPYC).", "HSE06 single point, 5 runs (100 atoms, cell with vacuum): from 5.5 min (2 k-points) to 12 min (4 k-points) on 16 vCPUs (AMD EPYC), summing to 51 min.", "Together these used 112 vCPU-hours.", "These runs were for 6 cuts of its faces together."]}}